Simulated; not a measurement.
{"formula": "TiVMo4", "space_group": "P4/mmm", "property": "Bader charges", "method": {"name": "r²SCAN, with Bader's analysis of the density", "program": "our DFT code", "known_error": "In our tests on over 100 crystals, our DFT code's and VASP's mean charges of an element differed by 0.01 e in the median, and by about 0.3 e at most, in perchlorates, where our DFT code's match a calculation with all the electrons."}, "notes": ["Sites are numbered by element in the order of the structure's list, and are given only where an element's atoms differ by 0.05 e or more.", "A Bader charge is not an oxidation state: in a salt it's usually smaller, and in an alloy it also counts how the atoms share the space.", "Our own script averages the atoms' charges, and gives any maximum of the density on a bond between two like atoms of a non-metal or metalloid to those atoms.", "Electrons between the atoms, as in an electride, count as an atom's unless the density has a maximum there."], "structure": {"cell": {"a": 3.11, "c": 9.427}, "sites": [["Ti", "1a", 0, 0, 0], ["V", "1d", 0.5, 0.5, 0.5], ["Mo", "2g", 0, 0, 0.3362], ["Mo", "2h", 0.5, 0.5, 0.1749]], "relaxed_in": "r²SCAN", "starting_structure": "a calculated one from the Alexandria database"}, "values": {"mean_charges_e": {"Ti": 1.13, "V": 0.68, "Mo": -0.45}, "charges_of_unlike_sites_e": {"Mo1": -0.34, "Mo2": -0.56}, "mean_basin_volumes_Å3": {"Ti": 10.3, "V": 11.0, "Mo": 17.5}}, "ground_state": {"method": "r²SCAN", "program": "our DFT code", "energy_above_hull_meV_per_atom": 11, "magnetic_order": "none"}, "run_times": {"this_property": ["Our DFT code, r²SCAN single point with Bader charges (6 atoms, 968 k-points): 30 s on 4 vCPUs (Intel Xeon)."]}}